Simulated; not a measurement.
{"formula": "Mn3Ni2Si", "space_group": "Fd-3m", "property": "magnetocrystalline anisotropy and orbital moments", "method": {"name": "r²SCAN with spin–orbit coupling, in the projected form, by second variation, summed by tetrahedra, without the spins' canting", "program": "dft", "known_error": "On 20 ferromagnetic metals in our tests, given their measured structures and orders, it had the measured easy direction for 16 and the anisotropy constant within a factor of two for 10, but another order can reverse its sign. r²SCAN has no unique form for spins that can tilt. On 60 random magnets with small cells, in the DFT code but with smearing, older PAW data and coarser k-meshes, the spin–orbit part in its multicollinear form, which we trust less, differed from the projected form's by a median of 21%, and had the other sign for 6."}, "notes": ["The anisotropy is for 0 K, and includes the dipolar energy. We haven't tested the orbital moments against measurements.", "The remaining notes are on the crystal's structure and ground state.", "r²SCAN can give a metal moments that are too large, or that the real one lacks, and can choose the wrong order.", "r²SCAN's large moments on Mn made several metals' volumes over 5% too large in our tests."], "caution": "Some of these results are doubtful; see the notes after them.", "values": {"anisotropy_constant_MJ_per_m3": -0.048, "anisotropy_energy_meV_per_magnetic_atom": -0.0077, "easy_plane_at_right_angles_to": "a", "direction_is_clear_of_the_k_point_error": false, "spin_magnetisation_T": 0.65, "orbital_moments_μB": {"spins along a": {"Mn": 0.012, "Ni": 0.012}, "spins along b": {"Mn": 0.013, "Ni": 0.009}}}, "structure": {"origin_choice": 2, "cell": {"a": 10.677}, "sites": [["Mn", "48f", 0.4353, 0.125, 0.125], ["Ni", "32e", 0.209, 0.209, 0.209], ["Si", "16c", 0, 0, 0]], "relaxed_in": "r²SCAN", "starting_structure": "a calculated one from the Materials Project"}, "ground_state": {"method": "r²SCAN", "program": "dft", "energy_above_hull_meV_per_atom": 0, "magnetic_order": "ferrimagnetic", "kind_of_order_is_decided_in_this_method": false}, "notes_on_the_results": {"notes": ["In the calculated order, spins are opposed in 2/3 of the Mn–Mn pairs at 2.82 Å and in 2/3 at 2.86 Å. The real crystal's pattern can be another.", "Spin–orbit coupling is added to the collinear state by second variation. In r²SCAN the spin moments within atomic spheres are Mn 3.76 and −3.72; Ni 0.22 μB.", "The spins come out lying in the plane at right angles to a. Along a they cost 0.0077 meV per magnetic atom more, so K = −0.048 MJ/m³, to within about 0.027 from the k-points and how they are summed. K is too near its error, so which direction is easier isn't settled. The order has less symmetry than the crystal, and these directions are for one of its domains.", "In meV per magnetic atom, the energy along b less that along a is made of −0.0379 from spin–orbit coupling in second variation with smearing, −0.0086 from removing the smearing and +0.0388 from the dipolar fields between the atoms (without a sample's shape). Half the change in each element's spin–orbit energy is Mn −0.0328, Ni −0.0031, Si −0.0006. That splits what two elements cause together equally between them, and would add up to the first part if second order were exact.", "Orbital moments are means over a site's atoms, projected on orthogonalised (Löwdin) atomic orbitals, in second variation, and positive where parallel to the atom's spin.", "The anisotropy field 2|K|/M would be 0.188 T, but no field, magnetic hardness or energy product is given as a value, since K's sign isn't settled.", "The dipolar part is summed over the spin density of the run without spin–orbit coupling. It leaves out each atom's field on itself, taking an atom to be all the points that lie nearest to it. With touching spheres as the atoms, it would be +0.038 meV per magnetic atom, in place of +0.039.", "In its projected form, r²SCAN sees the spin density only along the direction that is being tested, so a tilt of the spins away from that direction has no exchange field. Symmetry lets the spins cant when they lie along some of these directions. The projected form leaves out the energy of that canting, which can exceed the whole anisotropy, and reverse its sign.", "The finest k-mesh has 1,000 points. The directions' energies are summed on it by tetrahedra, which have no smearing but converge more slowly with the k-mesh. The density, the spin and orbital moments and the elements' shares have a Gaussian smearing of 0.1 eV. The PAW data and the cutoff, of 528 eV, are the defaults of the DFT code.", "The remaining notes are on the crystal's structure and ground state.", "The magnetic order is undecided, since the lowest states are too close to rank with confidence.", "In its magnetic order, a distortion strains the crystal by up to 0.6% and shifts atoms by up to 0.06 Å, which is averaged out in the structure that is given."]}, "run_times": {"this_property": ["r²SCAN single point (24 atoms, 5×5×5 k-mesh, spin-polarised): 27 s on 8 vCPUs (Intel Xeon).", "NumPy and SciPy, dipolar sum over the spin density: 12 s on 8 vCPUs (Intel Xeon).", "r²SCAN single point with force-theorem magnetic anisotropy, continued from the converged state (24 atoms, 5×5×5 k-mesh, 10×10×10 k-mesh for the non-self-consistent bands, spin-polarised): 5.8 min on 8 vCPUs (Intel Xeon).", "Together these used 52 vCPU-minutes."]}}